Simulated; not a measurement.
{"step": "Ti(N(CH3)2)2(NH3)Cl* → Ti(N(CH3)2)2(NH2)Cl* + H*", "face": "TiN(100)", "about": "Part of a network of reactions for the thermal atomic layer deposition of TiN on itself. The slab was cut from the crystal at rev-vdW-DF2's lattice (a = 4.230 Å), and is 6.4 Å thick, with its lowest 50% of atoms held and N and Ti outermost. In rev-vdW-DF2 it had the lowest surface energy of 6 endings with the film's own formula, of 6 low-index faces that aren't polar, each in its smallest cell. In rev-vdW-DF2's tests of this slab with Cl, CO and an adatom, a finer k-mesh than the energies' moved an energy of adsorption by up to 0.03 eV (1.4%), a wider cell (where the site was the same) by 0.010 eV (0.5%), and more held layers by 0.12 eV (6.2%), where the percentages are of those energies' mean size. Its low work function can bring the program's warning of density in the vacuum, but 7.5 Å more vacuum moved the energies of NH₃, NH₂ and Br by under 0.001 eV (0.1% of their binding). Vibrations are taken on a rigid slab, so by the reduced mass the stretch of a bond to one of its N, other than H's, can be a quarter or more too low.", "method": "Plane-wave PAW DFT in our DFT code. rev-vdW-DF2 made the structures and vibrations, from starts that learned potentials proposed, and r²SCAN+rVV10, optB88-vdW and RPBE are single points on those structures. optB88-vdW is close kin to rev-vdW-DF2, so their agreement shows little, and RPBE has no dispersion, so it binds large fragments too weakly. A star marks what is adsorbed. Each fragment is alone in its cell on a clean face, where a film that grows is crowded and rough. Energies are electronic, with no zero-point energy unless they say so. The slab is Ti48N48, with its lowest 48 atoms held, in a cell of 1.07 nm² by 25 Å, with a dipole correction. Its k-mesh is 2×2 shifted for structures and 3×3 for energies, which are extrapolated from a Gaussian smearing of 0.2 eV. Each energy had a search for lower electronic states. rev-vdW-DF2's also tested for a magnet, and the other methods have spin only where it found one. Wavenumbers are with the slab held still, so by the reduced mass the stretch of a bond to one of its atoms is too low, by up to about half where that atom is much the lighter. Reactants and products are each at their lowest found, and apart, from runs that aren't among those timed here. Atoms count as bonded within 1.22 times the sum of their covalent radii plus 0.1 Å, and hollows of different stacking aren't told apart.", "search": "The learned potential PET-MAD began 18 scans and 40 guesses with the bonds half made, and refined the lowest, which it also tried at 24 other places. Another learned potential climbed from 32 copies of the lowest tops. DFT tried 1 of the lowest paths, and a lower one may exist. Moves between sites and conformers are taken to be faster than the step. One calculator jumped between all these structures, which is the likely cause of any warning on its trajectory's energy.", "known_errors": ["Against 15 barriers of small molecules on Ru, Rh, Ir and NiAl, derived from measurements (three are those of functionals that match molecular beams, one of them RPBE), the mean absolute error was 0.41 eV (46% of the mean size) in rev-vdW-DF2, 0.50 (55%) in r²SCAN+rVV10, 0.35 (39%) in optB88-vdW and 0.16 (18%) in RPBE. On average rev-vdW-DF2 put the 7 from the gas 0.56 eV (77%) too low, the 5 splittings on the surface 0.29 eV (31%) too low and the 3 recombinations 0.28 eV (22%) too high. In rev-vdW-DF2, 29 differences between them of over 0.2 eV (0.87 on average) were 58% off, and 86% had the right sign. So rev-vdW-DF2 missed our pass mark (0.2 eV and 25%, with differences under 50% off and 85% right in sign). RPBE met it. Trends between faces are barely tested. No measured case had a halogen, a precursor or a large ligand, or was on Mo or a silicide.", "In all 26 whole reactions that were checked against tabulated enthalpies (of metal halides, carbonyls and RuO₄), all four methods put the way from the gaseous precursor to the film too far uphill, by a mean 1.6 to 1.9 eV a molecule (47% to 57% of the mean size). Their spread doesn't show this error, and how it's shared among the steps is unknown.", "A random 162 steps were searched again on PET-MAD alone, about three times as hard and from another seed. In rev-vdW-DF2 its top was over 0.1 eV lower (about 14% of a typical barrier) in 24, and that much higher in 11. Only 10 of the lower ones were converged saddles that lead to the products, and those were at most 0.5 eV lower.", "As a test of the program alone, VASP made r²SCAN+rVV10 single points on the same structures for 1099 steps of smaller fragments without spin. Its barriers differed from our DFT code's by a mean 0.004 eV (0.6% of their mean size), and by at most 0.03."], "outcome": "The top is a saddle that was converged on DFT's forces, with a negative curvature along its mode. DFT relaxations from its two sides gave the structures before and after it. Those could stop at 0.05 eV/Å, so either may be a shelf and no true minimum.", "top_above_the_reactants_eV": {"rev-vdW-DF2": 0.56, "r²SCAN+rVV10": 0.71, "optB88-vdW": 0.62, "RPBE": 0.92, "range": "0.36 eV, 51% of their mean size (0.15 eV without RPBE)"}, "reaction_energy_eV": {"rev-vdW-DF2": -0.65, "r²SCAN+rVV10": -0.77, "optB88-vdW": -0.74, "RPBE": -0.38, "range": "0.39 eV, 61% of their mean size (0.12 eV without RPBE)", "signs": "agree"}, "rates": {"about": "By transition-state theory, at kT/h over the highest in free energy of the top and the two sides, with no tunnelling, diffusion or count of equivalent paths. Where two fragments meet, a constant is per site, and is to be multiplied by both coverages. The adsorbate's atoms vibrate harmonically on a rigid slab, with imaginary modes and those under 50 cm⁻¹ raised to that, which understates the entropy of what is loosely bound.", "°C": [200, 300, 400], "forward": {"rev-vdW-DF2_zero_point_change_to_the_top_eV": -0.1, "rev-vdW-DF2_prefactor_over_the_top_at_300_°C_per_s": "2.5e+11", "log10_rate_constant_per_s": {"rev-vdW-DF2": [6.6, 7.4, 8.0], "r²SCAN+rVV10": [4.9, 6.0, 6.8], "optB88-vdW": [5.9, 6.8, 7.5], "RPBE": [2.6, 4.1, 5.2], "range": [4.0, 3.3, 2.8], "range_without_RPBE": [1.7, 1.4, 1.2]}}, "backward": {"rev-vdW-DF2_zero_point_change_to_the_top_eV": 0.03, "rev-vdW-DF2_prefactor_over_the_top_at_300_°C_per_s": "6.1e+12", "log10_rate_constant_per_s": {"rev-vdW-DF2": [-0.3, 2.0, 3.6], "r²SCAN+rVV10": [-3.3, -0.5, 1.5], "optB88-vdW": [-2.0, 0.6, 2.4], "RPBE": [-1.4, 1.1, 2.8], "range": [3.0, 2.5, 2.1], "range_without_RPBE": [3.0, 2.5, 2.1]}}}, "in_rev-vdW-DF2": {"apart": {"Ti(N(CH3)2)2(NH3)Cl*": "Ti to 1 N and 4 Ti; N to 1 Ti (×2); Cl to 1 Ti", "Ti(N(CH3)2)2(NH2)Cl*": "Ti to 1 N and 4 Ti; N to 1 Ti (×3); Cl to 1 Ti", "H*": "H to 1 Ti"}, "along_the_path": {"before": {"eV_against_the_top_on_the_structures_mesh": -0.49, "parting_N21–H23_Å": 1.02, "bonded": "Ti to 1 N and 4 Ti; N to 1 Ti (×2); Cl to 1 Ti"}, "top": {"eV_against_the_top_on_the_structures_mesh": 0.0, "parting_N21–H23_Å": 1.35, "bonded": "Ti to 1 N and 4 Ti; N to 1 Ti (×3); Cl to 1 Ti; H to 1 Ti"}, "after": {"eV_against_the_top_on_the_structures_mesh": -0.69, "parting_N21–H23_Å": 2.36, "bonded": "Ti to 1 N and 4 Ti; N to 1 Ti (×3); Cl to 1 Ti; H to 1 N"}}, "at_the_top": {"bonds_to_the_slab_Å": {"Ti1–N(s)": [1.94], "Ti1–Ti(s)": [2.83, 2.94, 2.94, 3.08], "N6–Ti(s)": [2.25], "N15–Ti(s)": [2.25], "Cl20–Ti(s)": [2.57], "N21–Ti(s)": [2.28], "H23–Ti(s)": [1.94]}, "own_bonds_Å": {"Ti1–N6": 2.18, "C2–N6": 1.48, "N6–C7": 1.47, "Ti1–N15": 2.18, "C11–N15": 1.47, "N15–C16": 1.48, "Ti1–Cl20": 2.41, "Ti1–N21": 2.27, "N21–H23": 1.35}, "bader_charge_e": -0.38, "bader_charges_e": {"Ti1": 1.7, "C2": 0.3, "N6": -1.15, "C7": 0.31, "C11": 0.3, "N15": -1.15, "C16": 0.3, "Cl20": -0.68, "N21": -1.22}, "work_function_eV": {"clean": 3.17, "with_it": 2.98}, "d_band_centre_of_the_bonded_atoms_when_clean_eV": 0.79, "largest_move_of_a_slab_atom_Å": 0.17, "wavenumbers_cm-1": "1408i 85 93 100 141 156 158 164 178 191 209 231 238 256 261 266 274 306 316 333 353 362 364 394 405 422 507 529 543 656 776 898 906 1009 1010 1062 1063 1083 1085 1109 1111 1187 1188 1294 1361 1362 1392 1393 1420 1421 1438 1439 1441 1443 1452 1475 1512 1567 2820 2821 2836 2840 2861 2864 2884 2886 3011 3013 3065 3067 3354 3427", "structure_Å": "Ti1 0.00 0.00 1.96; C2 3.03 -0.58 2.87; H3 4.08 -0.30 2.67; H4 2.90 -0.61 3.97; H5 2.85 -1.58 2.47; N6 2.13 0.41 2.25; C7 2.57 1.70 2.78; H8 3.67 1.83 2.62; H9 2.09 2.55 2.28; H10 2.42 1.78 3.88; C11 -3.03 0.58 2.78; H12 -2.90 1.55 2.28; H13 -4.09 0.29 2.62; H14 -2.91 0.71 3.88; N15 -2.12 -0.44 2.25; C16 -2.58 -1.70 2.86; H17 -3.66 -1.84 2.66; H18 -2.45 -1.68 3.96; H19 -2.03 -2.56 2.46; Cl20 0.46 -2.29 2.53; N21 -0.44 2.22 2.16; H22 -1.29 2.29 2.72; H23 -0.64 3.24 1.28; H24 0.32 2.61 2.72; Ti(s) -2.11 -0.58 0.00; Ti(s) 0.45 -2.30 -0.04; Ti(s) -0.38 1.90 -0.10; Ti(s) 2.17 0.27 0.00; N(s) 0.04 -0.17 0.03"}}, "run_times": ["a search for a fragment's poses with the learned potential PET-MAD (120 atoms): 1,146 s on 16 vCPUs (Intel Xeon).", "a search for a step's saddles with the learned potential PET-MAD (120 atoms): 915 s on 16 vCPUs (AMD EPYC).", "rev-vdW-DF2 search for a saddle and its ends in our DFT code, with the learned potential PET-MAD choosing the steps (120 atoms): 559 s on 16 vCPUs (AMD EPYC).", "rev-vdW-DF2 relaxation of a slab in our DFT code (96 atoms): 72 s on 16 vCPUs (Intel Xeon).", "rev-vdW-DF2 single point on a slab in our DFT code, with a search for lower electronic states, 3 runs (96 to 120 atoms): 53 to 1,501 s each on 16 vCPUs (AMD EPYC, Intel Xeon).", "r²SCAN+rVV10 single point on a slab in our DFT code, with a search for lower electronic states, 2 runs (96 to 120 atoms): 141 to 607 s each on 16 vCPUs (AMD EPYC, Intel Xeon).", "optB88-vdW single point on a slab in our DFT code, with a search for lower electronic states, 2 runs (96 to 120 atoms): 50 to 53 s each on 16 vCPUs (AMD EPYC).", "RPBE single point on a slab in our DFT code, with a search for lower electronic states, 2 runs (96 to 120 atoms): 80 to 125 s each on 16 vCPUs (AMD EPYC, Intel Xeon).", "searches for saddles and their ends with a learned potential, and not DFT (120 atoms): 17 s on one shared H100.", "rev-vdW-DF2 force constants of an adsorbate by finite differences in our DFT code, 4 runs (120 atoms): 684 to 974 s each on 16 vCPUs (AMD EPYC)."]}